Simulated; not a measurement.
{"formula": "CuAuAl", "space_group": "C2/m", "property": "electric field gradients and quadrupole couplings", "method": {"name": "r²SCAN", "program": "dft", "known_error": "These runs use's own PAW data, which differ from the ground state's."}, "notes": ["The gradients are for atoms at rest. Vzz is the tensor's principal value of largest size. A coupling is the size of eQVzz/h, for the isotope's tabulated quadrupole moment Q (Stone, IAEA, INDC(NDS)-0833, 2021).", "Spin–orbit coupling is left out, which can move the gradients at and beside Au. In our tests it moved some heavy elements' by next to nothing, and Bi's in Bi₂Se₃ by over half."], "caution": "Some of these results are doubtful; see the notes after them.", "values": {"sites": {"Cu": {"Vzz_1e21_V_per_m2": -2.31, "asymmetry": 0.57, "isotope": "63Cu", "quadrupole_coupling_size_MHz": 12.3, "highest_NQR_line_MHz": 6.48}, "Au": {"Vzz_1e21_V_per_m2": 13.6, "asymmetry": 0.62, "Vzz_axis": "along b", "isotope": "197Au", "quadrupole_coupling_size_MHz": 180, "highest_NQR_line_MHz": 95.7}, "Al": {"Vzz_1e21_V_per_m2": 1.83, "asymmetry": 0.4, "isotope": "27Al", "quadrupole_coupling_size_MHz": 6.5, "highest_NQR_line_MHz": 1.89}}}, "structure": {"cell": {"a": 8.335, "b": 3.624, "c": 6.428, "beta": 105.52}, "sites": [["Cu", "4i", 0.1405, 0, 0.4346], ["Au", "4i", 0.4039, 0, 0.2651], ["Al", "4i", 0.3247, 0, 0.854]], "relaxed_in": "r²SCAN", "starting_structure": "a calculated one from the Alexandria database"}, "ground_state": {"method": "r²SCAN", "program": "dft", "energy_above_hull_meV_per_atom": 20, "magnetic_order": "none"}, "notes_on_the_results": {"notes": ["By Löwdin's projections in the DFT code, Au's d orbitals hold 9.61 electrons, and dxy + dx²−y² − (dxz + dyz)/2 − dz² is −0.04, with z along the axis of Vzz. These counts move charge from anions to cations, so they compare only between sites with like neighbours, and to about 0.03 electron. A positive imbalance makes Vzz more positive, but uneven p orbitals, which aren't counted, often outweigh it.", "The gradient at Au is less sure than the known error says. Those of linear gold(I) were 11 to 38% too small, and those of square-planar gold(III) up to 1.9 mm/s off, most of all where the measured one is near zero.", "At Cu and Al, a coarser mesh of k-points may change the gradient by up to a quarter, or by 0.04 × 10²¹ V/m² where it is small.", "The remaining notes are on the crystal's structure and ground state.", "Another structure of this formula, one from Alexandria in space group I4mm, lies 6 meV per atom below the crystal."]}, "run_times": {"this_property": ["r²SCAN single point with electric field gradients (6 atoms, 4,500 k-points): 57 s on 16 vCPUs (Intel Xeon).", "r²SCAN single point with electric field gradients on a coarser k-mesh as a check (6 atoms, 2,160 k-points): 85 s on 4 vCPUs (Intel Xeon).", "r²SCAN single point (6 atoms, 972 k-points): 62 s on 4 vCPUs (Intel Xeon).", "Together these used 25 vCPU-minutes."]}}